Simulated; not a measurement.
{"formula": "RbLiUSe3", "space_group": "Cmcm", "property": "orbital make-up of the electronic states", "method": {"name": "r²SCAN+rVV10, with Löwdin's projections of the states", "program": "our DFT code", "known_error": "In our tests on 61 crystals, our DFT code and VASP agreed within 0.05 eV on a centre and 1 point on a share nine times in ten, but another choice of orbitals often changes a share by 10 to 60% of itself, and typically moves a centre by 0.1 eV, or by 0.3 for an early metal's d and 0.7 for a metal's p."}, "notes": ["Our DFT code projects the states on free atoms' orbitals, made orthogonal by Löwdin's method, and our own script averages over energy, so counts and shares are approximate.", "A shell's centre is the mean energy of the middle 80% of its filled states, over all its element's atoms, and its marks are the means around their 10% and 90% points. Its count includes its share of the bonds, so a formally empty shell has one too.", "Energies are from the valence-band top, and states are counted down to −12 eV, or −17 for Rb 4p, U 6d and Se 4p. A shell may have gaps between its marks, so its centre is a mean and needn't be a level. Weight in a distant band can pull a mark far out, and the centre too.", "In reality the 5f states of U are much changed by spin–orbit coupling and by correlation, which are left out, so their figures are only a rough guide.", "The shares of the highest filled and the lowest empty state are means over any states that are degenerate with them. Those within 0.3 eV can differ, since a flatter band nearby can outweigh that state.", "The rest of the states lies in shells that aren't named, such as most elements' outer s, or in no orbital, as between the atoms. Most metals' empty p shells aren't projected on, so their neighbours' counts and shares take in part of that weight.", "The d shell of U is wide enough to take in part of the neighbours' states, so its weight in the filled states can be too high.", "These states are calculated without spin–orbit coupling, which would split Rb 4p and Se 4p.", "The remaining notes are on the crystal's structure and ground state.", "A partly filled 5f shell has several states in r²SCAN, and a calculation can end in one that is up to 0.1 eV per atom above the lowest, with another gap and another ranking of the magnetic orders.", "The ground state's moments on uranium are the spins alone, without the orbital moments that spin–orbit coupling brings. The real moments on uranium, and their order, may be quite different, or they may vanish.", "r²SCAN puts the filled 5f levels of uranium too high and the empty ones too low, so the real gap may be much wider than r²SCAN's.", "With spin–orbit coupling a gap in r²SCAN+rVV10 is usually too narrow, so it needn't be nearer the real one than the gap without.", "r²SCAN+rVV10 can choose the wrong magnetic order, or give one to a crystal that really has none."], "caution": "The crystal's structure or ground state is in some doubt; see the notes after the results.", "values": {"filled_shells": {"Rb 4p": {"electrons_per_atom": 6.0, "centre_eV": -10.93, "lower_mark_eV": -11.1, "upper_mark_eV": -10.9}, "U 6d": {"electrons_per_atom": 2.4, "centre_eV": null, "lower_mark_eV": null, "upper_mark_eV": -2.0}, "U 5f": {"electrons_per_atom": 2.9, "centre_eV": -0.66, "lower_mark_eV": -2.0, "upper_mark_eV": -0.1}, "Se 4p": {"electrons_per_atom": 4.7, "centre_eV": -2.25, "lower_mark_eV": -3.4, "upper_mark_eV": -1.3}}, "shares_within_0.3_eV_of_the_valence_band_top_percent": {"U 5f": 88, "Se 4p": 10, "U 6d": 1, "the rest": 1}, "shares_within_0.3_eV_of_the_conduction_band_bottom_percent": {"U 5f": 84, "Se 4p": 10, "U 6d": 2, "the rest": 3}, "shares_of_the_highest_filled_state_percent": {"U 5f": 82, "Se 4p": 17, "the rest": 1}, "shares_of_the_lowest_empty_state_percent": {"U 5f": 89, "Se 4p": 5, "U 6d": 3, "the rest": 3}}, "structure": {"cell": {"a": 4.266, "b": 14.48, "c": 10.963}, "sites": [["Rb", "4c", 0, 0.2586, 0.25], ["Li", "4c", 0, 0.5383, 0.25], ["U", "4a", 0, 0, 0], ["Se", "4c", 0, 0.9452, 0.25], ["Se", "8f", 0, 0.3753, 0.5511]], "relaxed_in": "r²SCAN+rVV10", "starting_structure": "a calculated one from the Open Quantum Materials Database"}, "ground_state": {"method": "r²SCAN+rVV10", "program": "our DFT code", "energy_above_hull_meV_per_atom": 0, "magnetic_order": "antiferromagnetic"}, "notes_on_the_results": {"notes": ["Part of U 6d lies far down, among the s bands, which pull its lower mark down to −12.4 eV, and can pull its centre too, which comes out at −3.99 eV, so neither is given as a value.", "The highest energy at which Rb 4p holds most of the states is −10.78 eV, and the next band begins 6.80 eV above that.", "The remaining notes are on the crystal's structure and ground state.", "In its magnetic order, a distortion shifts atoms by up to 0.01 Å, which is averaged out in the structure that is given.", "The ground state's band edges weren't searched for again with spin–orbit coupling, so its gap with that may be too wide."]}, "run_times": {"this_property": ["Our DFT code, r²SCAN+rVV10 single point with density of states (24 atoms, 48 k-points, 280-point k-mesh for the density of states, spin-polarised): 13 min on 16 vCPUs (Intel Xeon)."]}}